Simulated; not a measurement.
{"film": "amorphous Ga–Zn oxide (Ga:Zn = 2:1)", "defect": "one H in an oxygen vacancy", "method": "Plane-wave PAW DFT in VASP 6.6.1, with the potentials In_d, Ga_d_GW, Zn, O and H, at 450 eV, in a periodic amorphous cell of about 72 metal atoms, made self-consistent at the one k-point (¼, ¼, ¼). Each run begins with a rough one in PBEsol, which in a charged cell gives a BRMIX warning, as it starts from neutral atoms. Every run is a single point at a structure that r²SCAN relaxed in our DFT code, in a cell that a learned potential had quenched. A defect's structure is a minimum from a search about one site. It needn't be the lowest there, nor its charge the stable one. The cell has one defect for about 100 O, and a uniform background cancels any charge. Its O are matched to the perfect film's by the least movement, which also names any vacant site, and a distance from the defect is from the nearest of that site and its H. r²SCAN and LAK are meta-GGAs, and HSE06 is a screened hybrid. A shift is a core electron's binding energy, as XPS sees it, less its element's mean in the perfect cell. An initial-state shift has no hole, and is that of the depth of r²SCAN's 1s level, for the metals too. A shift with the hole comes from the cost in total energy of taking an electron from one atom's O 1s, In 3d, Ga 2p or Zn 2p shell and out of the cell, while the valence electrons relax, without spin, and the atoms and the other core electrons are held. That cost less the 1s level's depth is set against its mean over eight O, or two atoms of that metal, drawn at random from the perfect cell, and the difference is added to the initial-state shift. A defect's cell is aligned with the perfect one on the levels of the half of the atoms that lie furthest from the defect. The atoms described are any hydroxyl's O, the nearest metal to any H on metal and, where electrons are trapped, the nearby metal or pair of metals whose spheres gain most s electrons in r²SCAN. Beside an H, those must also match the metals that hold the electrons in our DFT code. If that leaves no O or no metal, the most changed one is added, which is that within 4 Å whose 1s level the defect moves most, up or down. In, Ga and Zn count as bonded to O within 2.65, 2.35 and 2.5 Å, and to H within 2.45, 2.2 and 2.25, and H to O within 1.3.", "film's_making": "The film is modelled by 8 cubic, periodic and stoichiometric cells of 168 atoms, with no surface and no hydrogen of their own. A learned potential cooled each from a melt, at 10 K/ps from 1,900 to 700 K, at no pressure. r²SCAN relaxed the cells to zero pressure, though a cube keeps a shear stress of about 1 GPa, and aged them: it put a vacancy (neutral, and +2) or a proton at each O, or a hydride beside each metal atom, relaxed, undid that and relaxed again, and kept any form that was over 0.04 eV lower with no O–O or metal–metal bond. A wider search can still find lower ones. A sputtered or ALD film isn't made so, and its structure may differ.", "known_errors": "An initial-state shift can have the wrong sign beside a defect: in our first 450 or so defects, r²SCAN's hole added 0.4 to 1.0 eV at a hydroxyl, and took 0.3 to 1.0 eV from a metal with trapped electrons, 0.2 ± 0.1 from a hydride's metal and 0.1 ± 0.2 from an O beside a vacancy. Beside a charged defect that was alone, with no free carriers, the shifts would be roughly 0.2 eV higher for each positive charge and lower for each negative one, which can be 100% of them, and that isn't added. The few drawn atoms leave the zero of the shifts with a hole unsure by about 0.04 eV, or 8% of a shift of 0.5 eV. In five defects' cells, a cutoff of 600 eV or four k-points moved r²SCAN's shifts by at most 0.01 eV, or 2% of their mean size. Between gases, such shifts were within about 5% of those of PySCF with all electrons, though each metal had only two or three gases. No larger cell was tried, and no second code has repeated a film.", "lab_check": "Against hydroxyls' measured O 1s shifts in eight crystalline hydroxides and oxyhydroxides, r²SCAN's were 14% (0.16 eV) off on average, mostly too small, which passes our bar of 25%. LAK's and HSE06's were 12% off. In amorphous InGaZnO₄, ZnGa₂O₄ and ZnAl₂O₄, seven separations of O 1s from a metal's line, less the same in that metal's own oxide, were 92% (0.23 eV) off in r²SCAN, which misses that bar, though the sources themselves scatter by 0.1 to 0.3 eV. The shifts of metal–metal bonds in GaSe and InSe had the right sign and were 33% too small, but are too few for a test. No shift at a vacancy or a hydride was checked.", "series": "XPS shifts: single H atoms in oxygen vacancies in amorphous Ga–Zn oxide (Ga:Zn = 2:1)", "cell": {"name": "cell 8, site 160", "atoms_with_no_defect": "Ga48 Zn24 O96", "side_Å": 12.94, "film's_density_g/cm³": 5.08}, "charge": "+1", "hydrogen_is": "H on metal", "metals_about_the_vacant_site_in_the_perfect_film": "Ga2Zn", "atoms_within_4_Å_of_the_defect_or_described_below,_by_their_numbers_in_this_cell,_xyz_in_Å": "the vacant site: -0.09 -0.03 0.07; H 167: 0.00 0.00 0.00; Ga 33: 0.75 -1.47 -0.31; Zn 60: 0.26 1.61 -0.52; O 165: -1.01 -2.43 -0.16; O 108: 2.45 -0.55 -0.67; O 100: -2.33 -0.23 1.72; Ga 19: -2.54 -1.64 0.53; O 152: -1.40 2.39 -1.14; O 83: 0.91 -1.93 -2.12; O 74: 0.92 2.77 0.95; O 91: 0.40 -1.70 2.70; O 151: 2.41 0.52 2.02; Zn 69: -1.08 -0.51 3.14; O 158: 1.64 2.49 -1.59; O 98: 1.64 -2.90 0.58; O 137: -3.27 -0.71 -0.90; Ga 46: 1.27 1.98 2.62; Ga 7: 3.51 0.33 0.56; Ga 29: 2.46 -0.76 -2.52; O 89: -1.52 0.10 -3.31; O 136: 0.47 0.66 3.71; Ga 23: -2.00 1.76 -2.72; Ga 0: 1.91 -0.74 3.33; O 92: 1.40 0.35 -3.61; Zn 70: -2.66 -1.36 -2.65", "atoms": [{"line": "O 1s of atom 165", "is": "the most changed O within 4 Å", "neighbours_(and_how_many_O_each_metal_has)": "Ga at 1.86 Å (4 O), Ga at 1.89 Å (4 O), Ga at 2.00 Å (4 O)", "from_the_defect_Å": 2.58, "in_the_perfect_film": "Ga at 1.84 Å (4 O), Ga at 1.86 Å (4 O), Ga at 2.10 Å (5 O)", "moved_from_there_Å": 0.05, "initial-state_shift_in_r²SCAN_eV": 0.27, "of_which_the_change_from_the_perfect_film_eV": 0.27, "shift_with_the_hole_eV": {"r²SCAN": 0.19, "LAK": 0.19, "HSE06": 0.2}}, {"line": "Ga 2p of atom 33", "is": "the nearest metal to an H on metal", "neighbours": "O at 1.87, 1.91, 1.98 and 2.00 Å; H at 1.68 Å; nearest metal Ga at 2.88 Å", "from_the_defect_Å": 1.68, "in_the_perfect_film": "O at 1.84, 1.87, 1.87, 1.96 and 2.10 Å; nearest metal Ga at 2.81 Å", "moved_from_there_Å": 0.19, "initial-state_shift_in_r²SCAN_eV": 0.29, "of_which_the_change_from_the_perfect_film_eV": 0.4, "shift_with_the_hole_eV": {"r²SCAN": 0.07, "LAK": 0.12, "HSE06": 0.09}}], "other_atoms_within_4_Å": {"columns": "the atom (and its neighbours), its distance from the defect in Å, its initial-state shift in r²SCAN, and the change in that from the perfect film, in eV", "rows": ["Zn 60 (3 O and 1 H, was 4 O) 1.71 0.27 0.73", "O 108 (Ga3) 2.60 -0.20 -0.11", "O 100 (Ga2Zn) 2.79 0.07 -0.05", "Ga 19 (4 O) 2.97 0.07 0.21", "O 152 (GaZn2) 2.99 -0.36 0.03", "O 83 (Ga3) 3.00 -0.16 0.01", "O 74 (Ga3Zn, was Ga2Zn) 3.07 -0.19 -0.05", "O 91 (Ga2Zn) 3.15 -0.17 0.08", "O 151 (Ga3) 3.19 -0.15 -0.12", "Zn 69 (4 O) 3.26 -0.20 -0.03", "O 158 (Ga2Zn) 3.38 -0.60 -0.15", "O 98 (Ga3) 3.38 0.31 -0.10", "O 137 (Ga2Zn) 3.40 -0.04 -0.14", "Ga 46 (5 O) 3.52 -0.16 -0.14", "Ga 7 (4 O) 3.57 -0.28 -0.08", "Ga 29 (5 O) 3.60 -0.33 -0.13", "O 89 (Ga2Zn) 3.64 0.07 -0.06", "O 136 (Ga2Zn2) 3.74 -0.21 -0.03", "Ga 23 (4 O) 3.81 -0.03 -0.09", "Ga 0 (5 O) 3.88 -0.33 -0.04", "O 92 (Ga3) 3.89 -0.09 -0.17", "Zn 70 (4 O) 3.98 -0.54 -0.17"]}, "initial-state_shifts_in_r²SCAN_of_the_cell's_95_O": {"mean_change_from_the_perfect_film_of_the_14_within_4_Å_eV": -0.04, "greatest_eV": {"here": 0.83, "at_the_same_sites_in_the_perfect_film": 0.85}, "number_over_+0.8_eV": {"here": 1, "at_the_same_sites_in_the_perfect_film": 1}}, "rough_addition_to_the_shifts_beside_the_defect_if_it_were_alone,_with_no_background_or_free_carriers,_as_a_point_charge_in_the_film's_calculated_static_permittivity_eV": 0.25, "mean_seconds_for_one_hole_on_16_vCPUs,_with_the_last_two_starting_from_r²SCAN's_orbitals": {"the start in PBEsol": 301, "r²SCAN": 346, "LAK": 317, "HSE06": 2850}, "run_times": ["r²SCAN ground state, with core levels and field gradients, in VASP, 2 runs (168 atoms): 539 to 736 s each on 16 vCPUs (AMD EPYC).", "single points with a core hole in r²SCAN, then LAK, then HSE06, in VASP, 2 runs (168 atoms): 3,313 to 4,320 s each on 16 vCPUs (AMD EPYC).", "LAK ground state, with core levels and field gradients, in VASP (168 atoms): 580 s on 16 vCPUs (AMD EPYC).", "HSE06 ground state, with core levels and field gradients, in VASP (168 atoms): 3,130 s on 16 vCPUs (AMD EPYC)."]}